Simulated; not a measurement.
{"fragment": "Ir", "formula": "Ir", "covered_by": "CO*, 6 in the cell, or 5.8 a nm²", "face": "Ir(111)", "about": "Part of a network of reactions for the thermal atomic layer deposition of Ir on itself. The slab was cut from the crystal at rev-vdW-DF2's lattice (a = 3.859 Å), and is 11.1 Å thick, with its lowest 67% of atoms held. In rev-vdW-DF2's tests of this slab with Cl, CO and an adatom, a finer k-mesh than the energies' moved an energy of adsorption by up to 0.02 eV (1.0%), a wider cell (where the site was the same) by 0.05 eV (2.3%), and more held layers by 0.06 eV (2.9%), where the percentages are of those energies' mean size.", "method": "Plane-wave PAW DFT in our DFT code. rev-vdW-DF2 made the structures and vibrations, from starts that learned potentials proposed, and r²SCAN+rVV10, optB88-vdW and RPBE are single points on those structures. optB88-vdW is close kin to rev-vdW-DF2, so their agreement shows little. RPBE has no dispersion, so it binds large fragments too weakly, to the slab and to each other. A star marks what is adsorbed. Energies are electronic, with no zero-point energy unless they say so. PET-MAD ran with D3 dispersion. The slab is Ir96, with its lowest 64 atoms held, in a cell of 1.03 nm² by 27.5 Å, with a dipole correction. Its k-mesh is 2×2 shifted for structures and 3×3 shifted for energies, which are extrapolated from a Gaussian smearing of 0.2 eV. Each energy had a search for lower electronic states. rev-vdW-DF2's also tested for a magnet, and the other methods have spin only where it found one. In a bond or a structure the slab's atoms are marked (s) and the layer's (l), and z is from the slab's highest atom under the layer alone. Atoms count as bonded within 1.22 times the sum of their covalent radii plus 0.1 Å, and hollows of different stacking aren't told apart. Wavenumbers are with the slab held still, so by the reduced mass the stretch of a bond to one of its atoms is too low, by up to about half where that atom is much the lighter. The layer is held still too, so the stretch of a heavy atom's bond to one of its light atoms can be several times too low. The layer's copies are spectators, and whatever the equation names is added to them. Every structure has that same count, which stay whole on the slab but are arranged anew, and its energy is taken against the layer alone, as its own search arranged it, which needn't be the lowest way. What is added can squeeze the spectators into the rest of a small cell, which can cost more than on a wide face at this coverage. Only a metal atom that is added, bare or in a complex, may bond to spectators, and not if one of its ligands is their like. Any other bond to one counts as another species, and so as another step. Whether such a layer would form, or last at a process's temperature, isn't tested here.", "the_layer_alone_in_rev-vdW-DF2": {"copies_by_their_bonds": {"C to 1 Ir": 6}}, "known_errors": ["Against 9 binding energies of H, O and small molecules on Ru, Rh and Ir, derived from measurements, the mean absolute error was 0.33 eV (29% of the mean size) in rev-vdW-DF2, 0.49 (43%) in r²SCAN+rVV10, 0.33 (29%) in optB88-vdW and 0.29 (25%) in RPBE. In rev-vdW-DF2, all of them were too strong. RPBE's error is mostly that of NH₃ and two alkanes, which it binds too weakly or not at all. In rev-vdW-DF2, 7 differences between them of over 0.2 eV (0.61 on average) were 25% off, and 100% had the right sign. So rev-vdW-DF2 missed our pass mark (0.2 eV and 25%, with differences under 50% off and 85% right in sign). Trends between faces are barely tested. No measured case had a halogen, a precursor or a large ligand, or was on Mo or a compound.", "That check is of clean faces. Among spectators only two values were checked, water's binding among O on Ru and CO's barrier to burning among O on Rh (with 0.44 of a layer, against the measured 0.5), and the mean absolute error was 0.18 eV (20% of the mean size) in rev-vdW-DF2, 0.33 (37%) in r²SCAN+rVV10, 0.18 (21%) in optB88-vdW and 0.27 (30%) in RPBE. These are too few for a pass.", "A lower arrangement may exist. A fragment that is no step's reactant has seldom had such a start.", "Of 161 random states and tops on covered faces, a search twice as long from another seed found one lower by over 0.1 eV for 29 (18%), by 1.12 eV at most, and only a higher one for 25. It found one for 1 of the 2 that had none.", "In 14 random cases with no spin in the narrower cells, VASP's r²SCAN+rVV10 gave the saddles' heights over their two ends within 0.008 eV of this program's on average (1.0% of their mean size), and 0.04 eV at worst."], "search": "The learned potential PET-MAD relaxed 72 starts, and then 32 changes to the lowest. Another learned potential relaxed the lowest again. DFT relaxed 5 of the proposed structures.", "reaction": "Ir(solid) → Ir*", "its_energy_eV": {"covered": {"rev-vdW-DF2": 2.0, "r²SCAN+rVV10": 2.17, "optB88-vdW": 1.92, "RPBE": 2.01, "range": "0.25 eV, 12% of their mean size (0.25 eV without RPBE)", "signs": "agree"}, "clean": {"rev-vdW-DF2": 1.83, "r²SCAN+rVV10": 1.93, "optB88-vdW": 1.73, "RPBE": 1.72}}, "rise_from_the_clean_face_eV": {"rev-vdW-DF2": 0.17, "r²SCAN+rVV10": 0.23, "optB88-vdW": 0.18, "RPBE": 0.3, "range": "0.13 eV, 59% of their mean size (0.06 eV without RPBE)", "signs": "agree"}, "in_rev-vdW-DF2": {"bonded": "Ir to 4 Ir; Ir to a spectator's C (×2)", "bonded_on_the_clean_face": "Ir to 3 Ir", "bonds_to_the_slab_Å": {"Ir1–Ir(s)": [2.48, 2.48, 2.9, 2.93]}, "bader_charge_e": 0.25, "work_function_eV": {"the_layer_alone": 6.11, "with_it": 6.12}, "wavenumbers_cm-1": "108 143 191", "to_the_nearest_spectators_Å": ["Ir1–C(l) 2.05", "Ir1–C(l) 2.06", "Ir1–C(l) 3.77"], "structure_Å": "Ir1 0.00 0.00 1.76; Ir(s) 0.75 -1.22 -0.27; Ir(s) -0.71 1.29 -0.24; Ir(s) 2.03 1.17 0.01; Ir(s) -2.00 -1.18 0.03; C(l) 1.86 0.84 2.02; C(l) -1.65 -1.19 2.03; C(l) -3.52 1.34 1.84"}, "run_times": ["a search for a fragment's layers with the learned potential PET-MAD (136 atoms): 3,047 s on 16 vCPUs (AMD EPYC).", "anneals by molecular dynamics, and relaxations with a learned potential, and not DFT (108 atoms): 97 s on one shared H100.", "relaxations with a learned potential, and not DFT, 2 runs (108 to 109 atoms): 1 s each on one shared H100.", "rev-vdW-DF2 relaxation of a slab in our DFT code, 9 runs (108 to 109 atoms): 97 to 446 s each on 16 vCPUs (AMD EPYC, Intel Xeon).", "rev-vdW-DF2 single point on a slab in our DFT code, with a search for lower electronic states, 3 runs (108 to 109 atoms): 54 to 1,043 s each on 16 vCPUs (AMD EPYC, Intel Xeon).", "a search for a fragment's poses with the learned potential PET-MAD (97 atoms): 60 s on 16 vCPUs (AMD EPYC).", "a search for a fragment's poses among spectators with the learned potential PET-MAD (109 atoms): 250 s on 16 vCPUs (AMD EPYC).", "r²SCAN+rVV10 single point on a slab in our DFT code, with a search for lower electronic states, 2 runs (108 to 109 atoms): 230 to 497 s each on 16 vCPUs (AMD EPYC, Intel Xeon).", "optB88-vdW single point on a slab in our DFT code, with a search for lower electronic states, 2 runs (108 to 109 atoms): 79 to 155 s each on 16 vCPUs (AMD EPYC, Intel Xeon).", "RPBE single point on a slab in our DFT code, with a search for lower electronic states, 2 runs (108 to 109 atoms): 45 to 79 s each on 16 vCPUs (AMD EPYC).", "rev-vdW-DF2 force constants of an adsorbate by finite differences in our DFT code (109 atoms): 190 s on 16 vCPUs (AMD EPYC)."]}